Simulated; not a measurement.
{"formula": "Ca2PdPtGe4", "space_group": "Amm2", "property": "Bader charges", "method": {"name": "r²SCAN, with Bader's analysis of the density", "program": "our DFT code", "known_error": "In our tests on over 100 crystals, our DFT code's and VASP's mean charges of an element differed by 0.01 e in the median, and by about 0.3 e at most, in perchlorates, where our DFT code's match a calculation with all the electrons."}, "notes": ["Sites are numbered by element in the order of the structure's list, and are given only where an element's atoms differ by 0.05 e or more.", "A Bader charge is not an oxidation state: in a salt it's usually smaller, and in an alloy it also counts how the atoms share the space.", "Our own script averages the atoms' charges, and gives any maximum of the density on a bond between two like atoms of a non-metal or metalloid to those atoms.", "Electrons between the atoms, as in an electride, count as an atom's unless the density has a maximum there.", "The values leave out spin–orbit coupling."], "values": {"mean_charges_e": {"Ca": 1.39, "Pd": -0.8, "Pt": -1.21, "Ge": -0.19}, "charges_of_unlike_sites_e": {"Ge1": -0.25, "Ge2": -0.14}, "mean_basin_volumes_Å3": {"Ca": 13.4, "Pd": 20.8, "Pt": 24.0, "Ge": 20.7}}, "structure": {"cell": {"a": 6.738, "b": 4.275, "c": 10.714}, "sites": [["Ca", "2a", 0, 0, 0], ["Ca", "2b", 0.5, 0, 0.1586], ["Pd", "2a", 0, 0, 0.2762], ["Pt", "2b", 0.5, 0, 0.8826], ["Ge", "4c", 0.1985, 0, 0.7169], ["Ge", "4c", 0.3001, 0, 0.4384]], "relaxed_in": "r²SCAN", "starting_structure": "a calculated one from the Open Quantum Materials Database"}, "ground_state": {"method": "r²SCAN", "program": "our DFT code", "energy_above_hull_meV_per_atom": 65, "magnetic_order": "none"}, "run_times": {"this_property": ["Our DFT code, r²SCAN single point with Bader charges (8 atoms, 600 k-points): 49 s on 4 vCPUs (AMD EPYC)."]}}